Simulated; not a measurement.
{"material": "amorphous La₈₉Mg₁₁ oxide", "family": "amorphous high-κ oxides", "design": {"base": "La", "second": "Mg", "second_percent": 11, "third": null, "third_percent": 0, "fourth": null, "fourth_percent": 0, "nitrogen": 0}, "nominal_atomic_percent": {"La": 36.4, "Mg": 4.5, "O": 59.1}, "method": "One cell of this glass, which learned potentials quenched from the melt and DFT then relaxed. One cell's values scatter about the glass's. Springs kept the hot anions from pairing. So fast a quench leaves more disorder than a real glass has, and the composition may really crystallise or unmix. VASP then calculated the cells in r²SCAN+rVV10 at one k-point, without spin. A cell counts as relaxed if no force is over 0.15 eV/Å. A learned potential proposes how the ions follow a strain or a field, and directions in which it slides are pinned. That can leave one cell's modulus a fifth too high. The moduli are Voigt's averages, an upper bound. Neighbours are counted within 1.32 times the cation's usual distance to its three nearest anions, and their means are over the cations. The mean bond length averages each kind of bond's median. The formation energy is from the elements' crystals and molecules, whose runs had their own cutoff and k-meshes, with no correction. The electrons' responses are plain r²SCAN's. The spectrum is of independent electrons on a finer mesh, with the empty bands raised by HSE06's shift. Tauc's line is fitted where α is 30,000 to 200,000 per cm, and no gap is given where it ends well below the cells' lowest transitions. The index is at 633 nm, from ε∞ in a finite field, with that spectrum's dispersion.", "check_against_measurements": {"summary": "Against measurements on dense films and bulk glasses of oxides and oxynitrides, this method's mean error, and its root-mean-square error in a change, were: density 1% low and 5% (45 cases); Young's modulus 18% low and 21% (29 cases); index 1% high and 3% (34 cases); dielectric constant κ 3% low and 37% (76 cases); Tauc gap 13% low and 23% (31 cases, and 1 with no value). Over amorphous materials of all sorts, they were 1% high and 2% for 50 bond lengths, and 1% high and 13% for 53 coordination numbers. No formation energy or thermal conductivity was compared.", "properties": {"density": {"bar": "met", "least_change_taken_as_resolved": "12%"}, "Young's modulus": {"bar": "missed, with an error in a change of 21% (23% among films), against a bar of 11% and 64% for predicting no change", "least_change_taken_as_resolved": "26%"}, "refractive index": {"bar": "missed, with an error in a change of 4.1% among films, against a bar of 3.5% and 19% for predicting no change", "least_change_taken_as_resolved": "7%"}, "dielectric constant κ": {"bar": "missed, with an error in a change of 37% (45% among films), against a bar of 15% and 90% for predicting no change", "least_change_taken_as_resolved": "57%"}, "Tauc gap": {"bar": "missed, with an error in a change of 23%, against a bar of 9% and 39% for predicting no change", "least_change_taken_as_resolved": "26%"}, "mean bond length": {"bar": "missed, with an error in a change of 2.7% among films, against a bar of 2% and 22% for predicting no change", "least_change_taken_as_resolved": "4%"}, "mean coordination number": {"bar": "missed, with an error in a change of 13% (15% among films), against a bar of 10% and 69% for predicting no change", "least_change_taken_as_resolved": "17%"}}}, "known_limit": "In the comparison with measurements, five of nine films with much La or Zr had a calculated κ of 1.6 to 1.8 times the measured one, though two of LaLuO₃ had a third too little. So a rise in κ that comes from adding either may not be real.", "atoms_in_the_cell": {"La": 36, "Mg": 5, "O": 59}, "density_g_per_cm3": 6.075, "youngs_modulus_gpa": 78.167, "mean_coordination": 6.073, "mean_bond_length_angstrom": 2.419, "formation_energy_ev_per_atom": -3.538, "bulk_modulus_gpa": 74.107, "shear_modulus_gpa": 29.515, "failures": [], "structure_from_the_learned_potential": {"cubic_cell_side_angstrom": 11.83, "positions_angstrom": {"La": [[9.987, 3.288, 5.643], [7.559, 4.019, 9.5], [4.691, 4.185, 0.234], [1.594, 4.39, 5.325], [2.032, 4.853, 10.006], [8.888, 7.986, 7.842], [4.549, 1.442, 9.311], [8.413, 0.628, 3.15], [1.943, 0.445, 0.227], [1.779, 7.946, 11.649], [4.657, 9.887, 1.175], [11.738, 9.873, 8.973], [4.394, 4.181, 7.166], [2.491, 11.783, 6.406], [10.778, 2.55, 11.75], [4.871, 0.533, 3.57], [0.805, 1.924, 8.554], [10.11, 7.056, 11.418], [7.445, 9.557, 10.829], [7.258, 6.029, 5.626], [6.997, 1.097, 0.182], [9.219, 0.596, 8.913], [5.418, 6.747, 9.546], [8.701, 4.335, 2.31], [11.09, 5.419, 8.292], [1.964, 7.601, 7.161], [8.015, 8.641, 3.186], [7.053, 1.822, 6.348], [0.044, 1.12, 3.267], [10.63, 10.543, 5.572], [6.194, 10.245, 6.584], [4.022, 9.806, 9.442], [11.643, 9.267, 2.455], [0.661, 5.086, 1.88], [3.781, 6.845, 3.378], [5.533, 3.79, 3.548]], "Mg": [[10.663, 11.02, 11.688], [2.579, 2.756, 2.689], [10.348, 6.504, 4.617], [6.342, 7.013, 0.916], [2.553, 10.22, 3.523]], "O": [[5.893, 2.636, 10.851], [5.952, 2.802, 8.068], [0.203, 11.821, 7.258], [8.139, 7.996, 0.815], [5.722, 8.26, 2.553], [9.95, 0.97, 4.951], [7.784, 3.716, 4.727], [8.75, 2.325, 10.66], [6.473, 8.841, 8.655], [7.556, 8.442, 5.683], [11.361, 4.819, 4.092], [10.342, 4.744, 0.725], [8.614, 6.366, 3.566], [9.573, 10.502, 3.044], [2.918, 2.117, 7.546], [5.502, 5.536, 2.005], [5.003, 2.336, 5.25], [9.356, 8.726, 9.91], [9.601, 5.825, 6.364], [9.752, 10.221, 7.668], [5.384, 8.303, 11.431], [11.746, 3.627, 9.882], [2.692, 4.644, 3.177], [7.151, 2.573, 2.101], [11.485, 0.393, 10.272], [2.123, 6.77, 5.035], [11.518, 7.862, 7.66], [6.859, 11.785, 4.875], [9.961, 2.305, 2.305], [2.514, 2.021, 10.411], [4.318, 2.44, 1.988], [4.986, 5.504, 5.151], [0.38, 6.575, 10.22], [6.463, 5.584, 7.767], [3.119, 11.558, 2.176], [5.475, 11.339, 10.876], [7.3, 0.053, 7.874], [8.936, 2.65, 7.688], [0.02, 7.191, 1.416], [1.835, 2.058, 4.366], [10.632, 8.396, 4.338], [2.552, 5.632, 0.317], [8.79, 11.428, 11.247], [2.725, 10.164, 11.281], [2.092, 5.28, 7.59], [2.08, 9.848, 7.952], [2.565, 8.696, 2.272], [11.585, 9.295, 11.483], [3.173, 7.549, 9.409], [4.409, 11.391, 7.76], [3.918, 10.612, 4.88], [6.524, 5.557, 11.248], [0.827, 10.747, 4.266], [9.185, 5.925, 9.404], [6.405, 11.367, 1.998], [4.267, 4.629, 9.57], [0.005, 3.517, 6.895], [11.77, 11.634, 1.351], [1.046, 2.561, 1.47]]}}, "structure_relaxed_by_dft": {"cubic_cell_side_angstrom": 11.836, "positions_angstrom": {"La": [[10.015, 3.319, 5.54], [7.563, 4.015, 9.508], [4.707, 4.197, 0.237], [1.642, 4.374, 5.344], [2.026, 4.878, 10.019], [8.904, 7.967, 7.839], [4.602, 1.411, 9.254], [8.45, 0.636, 3.147], [1.919, 0.399, 0.211], [1.775, 7.947, 11.684], [4.662, 9.884, 1.182], [11.699, 9.887, 8.986], [4.399, 4.216, 7.182], [2.51, 11.744, 6.404], [10.795, 2.548, 11.784], [4.892, 0.52, 3.578], [0.822, 1.902, 8.528], [10.111, 7.054, 11.422], [7.455, 9.568, 10.833], [7.271, 6.026, 5.621], [6.96, 1.091, 0.186], [9.215, 0.648, 8.918], [5.435, 6.743, 9.573], [8.641, 4.375, 2.231], [11.054, 5.338, 8.29], [1.903, 7.582, 7.228], [8.002, 8.646, 3.194], [7.08, 1.864, 6.342], [0.064, 1.134, 3.281], [10.604, 10.543, 5.595], [6.277, 10.282, 6.628], [4.016, 9.799, 9.449], [11.608, 9.283, 2.458], [0.638, 5.084, 1.907], [3.792, 6.839, 3.382], [5.549, 3.779, 3.556]], "Mg": [[10.626, 11.037, 11.689], [2.6, 2.771, 2.653], [10.364, 6.523, 4.625], [6.36, 7.017, 0.924], [2.546, 10.218, 3.511]], "O": [[5.878, 2.633, 10.841], [5.968, 2.851, 8.05], [0.197, 11.793, 7.269], [8.16, 8.005, 0.82], [5.722, 8.247, 2.558], [9.969, 0.95, 4.962], [7.759, 3.724, 4.746], [8.757, 2.353, 10.708], [6.456, 8.859, 8.667], [7.567, 8.452, 5.686], [11.457, 4.879, 4.136], [10.337, 4.756, 0.706], [8.632, 6.345, 3.559], [9.546, 10.49, 2.999], [2.925, 2.113, 7.511], [5.564, 5.516, 2.017], [5.01, 2.308, 5.241], [9.37, 8.736, 9.919], [9.608, 5.799, 6.349], [9.669, 10.258, 7.675], [5.386, 8.292, 11.449], [11.778, 3.587, 9.899], [2.705, 4.657, 3.174], [7.175, 2.533, 2.108], [11.44, 0.374, 10.241], [2.235, 6.78, 5.123], [11.443, 7.881, 7.634], [6.92, 11.8, 4.891], [9.997, 2.435, 2.449], [2.534, 1.837, 10.35], [4.345, 2.445, 1.97], [5.003, 5.471, 5.157], [0.391, 6.601, 10.194], [6.472, 5.635, 7.769], [3.097, 11.571, 2.174], [5.482, 11.321, 10.891], [7.249, 0.138, 7.95], [8.962, 2.696, 7.678], [0.01, 7.202, 1.424], [1.849, 2.084, 4.335], [10.614, 8.414, 4.334], [2.568, 5.66, 0.327], [8.76, 11.448, 11.276], [2.727, 10.14, 11.298], [2.04, 5.245, 7.635], [2.047, 9.834, 7.979], [2.582, 8.683, 2.27], [11.586, 9.333, 11.531], [3.207, 7.534, 9.38], [4.414, 11.349, 7.74], [3.914, 10.621, 4.855], [6.561, 5.551, 11.276], [0.807, 10.745, 4.242], [9.188, 5.915, 9.414], [6.404, 11.351, 2.006], [4.269, 4.633, 9.589], [11.825, 3.489, 6.861], [11.681, 11.757, 1.319], [1.066, 2.601, 1.431]]}}, "run_times": ["melt and quench on the learned potential PET-MAD-S 1.6 (with VASP's single points, to correct its pressure), 6 runs (98 to 100 atoms): 7,832 to 8,561 s each on 4 vCPUs (AMD EPYC).", "r²SCAN+rVV10 relaxation in VASP, 6 runs (98 to 100 atoms): 824 to 1,807 s each on 16 vCPUs (AMD EPYC, Intel Xeon).", "r²SCAN response to a field in VASP, 4 runs (98 to 100 atoms): 1,820 to 6,461 s each on 16 vCPUs (AMD EPYC, Intel Xeon).", "r²SCAN+rVV10 force constants in VASP, 4 runs (98 to 100 atoms): 1,867 to 3,604 s each on 16 vCPUs (AMD EPYC, Intel Xeon).", "r²SCAN+rVV10 elastic constants in VASP, 6 runs (98 to 100 atoms): 1,838 to 5,364 s each on 16 vCPUs (AMD EPYC, Intel Xeon).", "HSE06 levels in VASP, 4 runs (98 to 100 atoms): 475 to 645 s each on 16 vCPUs (AMD EPYC, Intel Xeon).", "r²SCAN optical spectrum in VASP, 4 runs (98 to 100 atoms): 1,437 to 2,935 s each on 16 vCPUs (AMD EPYC)."]}